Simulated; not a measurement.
{"formula": "AgInGeTe4", "space_group": "I-4", "property": "point defect", "of": {"defect": "interstitial H"}, "method": {"name": "r²SCAN+rVV10 supercell at one k-point, searched from several starting structures in PBEsol, corrected for its size, and set against HSE06's band edges", "program": "VASP 6.6.1, with our DFT code for the band edges and the permittivity, and pydefect 0.10.1 for the correction", "known_error": "Hydrogen's levels were 0.07 eV from measured ones on average in eight semiconductors; formation energies were 0.5 eV off for Schottky and Frenkel pairs, nearly all in halides, and a like calculation of neutral oxygen vacancies was 0.8 eV off."}, "notes": ["Charges from +1 to −1 were calculated, in a supercell of 56 atoms whose images lie 12.3 Å apart. There, at one mean-value k-point, away from Γ, VASP relaxed nine defect structures with PBEsol, and then, with r²SCAN+rVV10, the best at each charge that the defect held. A relaxation stops, often at its first step in the second functional, once it is predicted to gain under 4 meV more in the first or 8 meV in the second, and that gain is counted. One that runs out of steps may have up to 50 meV left. The size correction (after Kumagai and Oba) uses a static permittivity of 13.3 to 14.3 by axis.", "H₂ is taken as no richer than at 1000 K and 1 bar, and all else is at 0 K.", "Only its likeliest places were calculated, so a lower one may have been missed. Only the nearest neighbours are listed, so longer bonds may be left out.", "The remaining notes are on the crystal's structure and ground state.", "r²SCAN+rVV10 puts Cu's and Ag's filled d levels too high, so such a compound's gap is typically 0.6 to 1.1 eV too narrow, and can close.", "With spin–orbit coupling a gap in r²SCAN+rVV10 is usually too narrow, so it needn't be nearer the real one than the gap without."], "structure": {"cell": {"a": 6.145, "c": 11.901}, "sites": [["Ag", "2a", 0, 0, 0], ["In", "2c", 0, 0.5, 0.25], ["Ge", "2b", 0, 0, 0.5], ["Te", "8g", 0.2054, 0.2677, 0.6329]], "relaxed_in": "r²SCAN+rVV10", "starting_structure": "a guess, made by putting other elements into another crystal's structure, and relaxing or resizing it with learned potentials"}, "values": {"host_band_gap_eV": 1.35, "stable_charges": [1, -1], "transition_levels": [{"charges": "+1/-1", "above_valence_band_eV": 0.84, "below_conduction_band_eV": 0.51}], "formation_energy_with_fermi_level_at_valence_band_top_eV": {"+1": 0.99, "0": 2.24, "-1": 2.66}, "formation_energy_with_fermi_level_in_mid_gap_eV": 1.66, "growth_for_these_energies": {"favours_the_defect": "most", "chemical_potentials_from_elements_at_0_K_eV": {"H": -0.71}, "in_equilibrium_with": ["H₂ gas at 1000 K and 1 bar"]}, "capture_of_a_carrier": {"charge_before": 0, "captures": "electron", "zero_phonon_line_eV": 0.92, "relaxation_energy_eV": 0.61, "mean_phonon_energy_meV": null, "huang_rhys_factor": null, "classical_barrier_to_nonradiative_capture_eV": null, "emission_peak_if_radiative_eV": null, "emission_width_at_300_K_eV": null}}, "ground_state": {"method": "r²SCAN+rVV10", "program": "our DFT code", "energy_above_hull_meV_per_atom": 0, "magnetic_order": "none"}, "notes_on_the_results": {"notes": ["Aligned by the mean electrostatic potential, HSE06's valence-band top lies 0.22 eV below r²SCAN+rVV10's, and its conduction-band bottom 0.20 eV above r²SCAN+rVV10's, whose gap is 0.93 eV with the supercell's settings. These values leave out spin–orbit coupling, which narrows the ground state's gap by 0.24 eV. Unless it is said below, a deep level stays put while those edges move, so its depth changes by that edge's shift.", "The level (+1/−1) takes more than one electron at once (negative U), and there the charge 0 lies 0.41 eV higher.", "At a charge of +1, it has 1 Te at 1.71 Å. At a charge of −1, it has 1 Ge at 1.59 Å, and one Ge atom has moved 0.9 Å towards it.", "At a charge of 0 the defect can capture an electron from the conduction-band bottom, which frees 0.92 eV. The atoms then rearrange, by 12.2 amu^½ Å in mass-weighted distance, and give 0.61 eV to phonons, so the emission peaks at 0.31 eV. An atom moves by 1.5 Å or more, so that distance is too long if a like site lies nearer. By the forces that set off that motion, the phonons' mean energy is 42 meV, and so the Huang–Rhys factor is 15. That makes the band 0.38 eV wide at half its height in the cold, and 0.46 eV at 300 K. The two states' parabolas cross 0.04 eV up, which is the classical barrier to capture without light. Any error in HSE06's gap passes into these energies. This capture is at the level (0/−1), 0.42 eV above the valence-band top and 0.92 eV below the conduction-band bottom. That isn't among the levels above, since the state at a charge of 0 misses being stable by 0.41 eV where it comes nearest. In that state, with one unpaired electron and 65% of the atoms' spin on one Ge and four Te, it has 2 Te at 1.90 to 2.00 Å. One pair of parabolas doesn't describe so long a move, so the phonons' energy, the Huang–Rhys factor and the barrier can't be trusted. By these energies so much of what the capture frees goes to phonons that it would hardly give light, so its peak and width are only for information. In our tests in GaN, this method's emission peaks were 0.15 to 0.9 eV too low."]}, "run_times": {"this_property": ["Our DFT code, r²SCAN single point, 2 runs (7 atoms): 10 s (4×4×4 k-mesh) and 28 s (200 k-points) on 4 vCPUs (AMD EPYC).", "Our DFT code, r²SCAN single point with band energies, 2 runs (7 atoms, 5×5×5 k-mesh): 14 s (bands at 6 k-points) and 27 s (bands at 87 k-points) on 4 vCPUs (AMD EPYC).", "Our DFT code, HSE06 single point with band energies (7 atoms, 75 k-points, bands at 2 k-points): 72 s on 16 vCPUs (AMD EPYC).", "Our DFT code, HSE06 single point (7 atoms, 75 k-points): 80 s on 16 vCPUs (AMD EPYC).", "Our DFT code, r²SCAN single point with band energies (7 atoms, 75 k-points, bands at 4 k-points): 8 s on 4 vCPUs (AMD EPYC).", "Our DFT code, r²SCAN DFPT Γ-point phonons, permittivity and Born charges with their ground state (7 atoms, 5×5×5 k-mesh, 7×7×7 k-mesh for the density and further k-points of its own for the field's response): 2.8 min on 16 vCPUs (AMD EPYC).", "pydefect, finite-size charge corrections, 11 runs: 2 to 3 s each on 4 vCPUs (Intel Xeon), summing to 25 s.", "Its runs, timed or not, include those on the perfect crystal, and any on an element, but not those behind its hull of competing phases."]}}